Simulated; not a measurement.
{"formula": "Ca2Pd3PtGa4", "space_group": "P-4m2", "property": "optical response and colour of a metal", "method": {"name": "r²SCAN", "program": "dft", "known_error": "In our tests on 21 metals, its reflectance near 633 nm missed the measured one by 4 percentage points in the median, but by 19 to 28 in copper, TiN and AuAl₂, and in an earlier test by 38 in VN."}, "notes": ["The spectrum is that of independent particles, without local fields or spin–orbit coupling. The free electrons' damping isn't calculated, but taken as 0.1 eV. The transitions between bands are smeared by 0.1 eV, and their lifetimes, which would smooth peaks and dips, are left out.", "A reflectance is a flat surface's at normal incidence, and the colour is that of its mirror reflection in daylight. They and ε are means over polarisations. The film is free-standing and has that mean ε, and the sunlight is AM1.5G. The sphere is far smaller than the wavelength, and a value for a range is a mean over photon energy.", "The lowest plasmon is taken as the first energy at which ε₁ rises through zero with an ε₂ under 2, or under 5 if that zero is sharp. The strongest peak of energy loss can lie far higher. Over 8 eV ε₁ often grazes zero, so the plasmon can be many eV wide, and another zero could have counted. Its energy hasn't been tested against measurement."], "values": {"unscreened_plasma_energy_of_free_electrons_eV": 4.66, "least_unscreened_plasma_energy_over_polarisations_eV": 4.15, "polarisation_of_plasmon_and_onset": "across c", "lowest_plasmon_eV": 12.73, "interband_onset_eV": null, "reflectance_percent": {"450 nm": 58, "550 nm": 72, "633 nm": 75, "650 nm": 75}, "permittivity_at_633_nm": {"ε1": -15, "ε2": 13}, "interband_ε2": {"0.5 eV": 114, "0.75 eV": 55, "1 eV": 37, "1.25 eV": 28, "1.5 eV": 23, "2 eV": 12, "3 eV": 5.1, "5 eV": 5.6}, "plasmonic_quality_−ε1/ε2_at_633_nm": 1.2, "colour_CIELAB": {"L*": 88, "a*": -2, "b*": 11, "C*": 12}, "sunlight_absorbed_by_an_opaque_piece_percent": 28, "daylight_through_a_10_nm_film_percent": 37, "width_of_hyperbolic_range_eV": 0.0, "absorption_of_a_small_sphere_in_water_um2_per_um3": {"400 to 700 nm": 31, "700 to 1350 nm": 3.8}, "mean_interband_ε2_from_800_to_2500_nm": 45}, "structure": {"cell": {"a": 4.157, "c": 10.782}, "sites": [["Ca", "2g", 0, 0.5, 0.2503], ["Pd", "1a", 0, 0, 0], ["Pd", "2g", 0, 0.5, 0.6367], ["Pt", "1b", 0.5, 0.5, 0], ["Ga", "1c", 0.5, 0.5, 0.5], ["Ga", "1d", 0, 0, 0.5], ["Ga", "2g", 0, 0.5, 0.8684]], "relaxed_in": "r²SCAN", "starting_structure": "a calculated one from the Alexandria database"}, "ground_state": {"method": "r²SCAN", "program": "dft", "energy_above_hull_meV_per_atom": 29, "magnetic_order": "none"}, "notes_on_the_results": {"notes": ["The free electrons' plasma energy is 4.66 eV (4.9 across c and 4.2 along c). The plasmon is given for light polarised across c, where the crystal conducts best. That polarisation's ε₁ first rises through zero at 4.31 eV, but with an ε₂ of 4.7 that is too damped to count as a plasmon. With such a loss a zero counts only if its width is under a fifth of its energy, and this one's width is more than that energy. The lowest zero that is sharp, or has little loss, is the plasmon at 12.73 eV.", "Up to 8 eV, the mean ε₂ of the transitions between bands has a local peak of 6.3 at 4.6 eV. For light polarised across c, the ε₂ of the transitions between bands is already over 1 at 0.3 eV, the lowest energy that is looked at, so no onset is given. A clear window, in which it stays under 1 just above the plasmon, is looked for only where the plasmon lies under 5 eV.", "At 633 nm, depending on the polarisation, it reflects 73% across c and 78% along c, a contrast of 5 points.", "Between 0.5 and 5 eV, a small sphere of it in water absorbs with its most prominent peak at 2.90 eV, where its cross-section for each volume is 61 μm² per μm³ and ε is −2.7 + 3.3i for the polarisation that absorbs most. By 5 eV that cross-section has risen further, to 75. The sphere's plasmon needs ε₁ near −3.5 and a small ε₂.", "From 3.19 eV to 4.31 eV, ε₁ is negative for one polarisation and positive for another, and that is the widest of several such stretches. But to count as hyperbolic it has to be larger in size than ε₂ in both, and no such range is 0.05 eV wide. Within that stretch it comes nearest at 4.01 eV, where ε is −1.2 + 4.4i across c and 1.5 + 5.8i along c."]}, "run_times": {"this_property": ["r²SCAN single point with independent-particle optics (10 atoms, 324 k-points, 162-point k-mesh for the optics, 162 bands, k·p interpolation between the k-points): 2.1 min on 4 vCPUs (AMD EPYC)."]}}